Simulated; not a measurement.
{"formula": "C10H20I2N2O2Si2", "space_group": "P2_1/c", "property": "spin–orbit splittings at the band edges", "method": {"name": "r²SCAN with spin–orbit coupling", "program": "dft", "known_error": "In our tests on 11 semiconductors with no atom heavier than tellurium, r²SCAN's split-off energies were typically 5% under the measured ones (in Carrier and Wei, arXiv:cond-mat/0403409), while its gaps are usually too narrow, and its spin splittings have had only one test against measurement (Sakano et al., arXiv:1205.3005)."}, "notes": ["The bands, and so the gap, were made self-consistent with spin–orbit coupling, with no atom moved.", "The crystal has an inversion, which with time reversal keeps every level twofold, so no band's spins are split.", "Coordinates of k are in the reciprocal axes of the conventional cell.", "The remaining notes are on the crystal's structure and ground state.", "In a crystal of molecules, the gap in r²SCAN+rVV10 was typically 35 to 45% narrower than by G₀W₀ in our tests.", "With spin–orbit coupling a gap in r²SCAN+rVV10 is usually too narrow, so it needn't be nearer the real one than the gap without."], "structure": {"cell": {"a": 7.23, "b": 9.778, "c": 12.017, "beta": 103.15}, "sites": [["N", "4e", 0.0217, 0.1355, 0.0333], ["H", "4e", 0.0638, 0.7081, 0.8714], ["H", "4e", 0.0255, 0.1517, 0.5109], ["H", "4e", 0.1971, 0.6567, 0.6127], ["H", "4e", 0.2238, 0.2126, 0.3593], ["H", "4e", 0.269, 0.6098, 0.486], ["H", "4e", 0.4007, 0.1577, 0.8799], ["H", "4e", 0.4263, 0.7188, 0.9086], ["H", "4e", 0.4239, 0.0766, 0.5428], ["H", "4e", 0.4595, 0.1707, 0.352], ["H", "4e", 0.425, 0.5743, 0.8193], ["Si", "4e", 0.2949, 0.2186, 0.6762], ["C", "4e", 0.0459, 0.2256, 0.5809], ["C", "4e", 0.1606, 0.5934, 0.5354], ["C", "4e", 0.1657, 0.0531, 0.0687], ["C", "4e", 0.3496, 0.2496, 0.3326], ["C", "4e", 0.4852, 0.1396, 0.6169], ["O", "4e", 0.3173, 0.0998, 0.1335], ["I", "4e", 0.16, 0.5618, 0.2217]], "relaxed_in": "r²SCAN+rVV10", "starting_structure": "a measured one from the Crystallography Open Database"}, "values": {"r²SCAN_gap_without_the_coupling_eV": 3.56, "r²SCAN_gap_with_the_coupling_eV": 3.32, "valence_top_at": "near k = (0.17, 0.5, 0.42)", "conduction_bottom_at": "zone-boundary point k = (0.5, 0.5, −0.5)", "valence_spin_splitting_meV": 0, "valence_spin_splitting_coefficient_α_eV_Å": 0, "conduction_spin_splitting_meV": 0, "conduction_spin_splitting_coefficient_α_eV_Å": 0}, "ground_state": {"method": "r²SCAN+rVV10", "program": "dft", "energy_above_hull_meV_per_atom": 227, "magnetic_order": "none"}, "notes_on_the_results": {"notes": ["Without the coupling, neither edge is a threefold level that lies clear of the other bands, so no split-off energy is given."]}, "run_times": {"this_property": ["r²SCAN single point, 2 runs (76 atoms): 12 s (12 k-points) and 30 s (54 k-points) on 16 vCPUs (Intel Xeon).", "r²SCAN single point with band energies, 2 runs (76 atoms, 12 k-points): 32 s (bands at 51 k-points) and 72 s (bands at 61 k-points) on 16 vCPUs (Intel Xeon).", "r²SCAN+SOC single point with band energies (76 atoms, 12 k-points, with a search for the band edges over many further k-points): 48 s on 16 vCPUs (Intel Xeon).", "Together these used 52 vCPU-minutes."]}}